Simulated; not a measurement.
{"formula": "ZrSnO4", "space_group": "Cmmm", "property": "shifts of the vibrations at Γ with pressure", "method": {"name": "harmonic modes at Γ, from force constants by perturbation theory in r²SCAN, in cells with 2% less and more volume, with the shape and atoms relaxed", "program": "The DFT code, with our own scripts for the modes and their slopes", "known_error": "In our tests on 14 insulators without moments, half of 62 measured slopes, all under 10 cm⁻¹ per GPa, were met within 0.4, and nine in ten within 1.1."}, "notes": ["A Grüneisen parameter is −d ln ν/d ln V, and a slope is that times the frequency over the bulk modulus, both at zero pressure and 0 K.", "In our tests, two codes' Grüneisen parameters differed by up to 0.15 for lines above 170 cm⁻¹, and mostly by up to 0.4 for those from 90 to 150, and none under 90 was compared. For a line near 90 cm⁻¹ that pressure softens fast, they were −5.9 and −4.4.", "Polar modes are taken at their transverse frequencies.", "The values leave out spin–orbit coupling.", "The remaining notes are on the crystal's structure and ground state.", "The gap in r²SCAN is typically 20 to 30% too narrow, by our tests."], "caution": "The crystal's structure or ground state is in some doubt; see the notes after the results.", "values": {"highest_mode_slope_cm-1_per_GPa": 5.8, "highest_mode_gruneisen_parameter": 1.55, "least_gruneisen_parameter_of_modes_from_50_cm-1": -6.9, "modes": [{"frequency_cm-1": 124, "symmetry": "B1g", "allowed_in": "Raman", "gruneisen_parameter": -6.9, "slope_cm-1_per_GPa": -4.2, "kinetic_energy_and_motion": "O 100%"}, {"frequency_cm-1": 138, "symmetry": "B1u", "allowed_in": "infrared", "gruneisen_parameter": 0.5, "slope_cm-1_per_GPa": 0.3, "kinetic_energy_and_motion": "Zr 56%, Sn 38%"}, {"frequency_cm-1": 234, "symmetry": "B2u", "allowed_in": "infrared", "gruneisen_parameter": -0.41, "slope_cm-1_per_GPa": -0.5, "kinetic_energy_and_motion": "O 81%"}, {"frequency_cm-1": 242, "symmetry": "B3u", "allowed_in": "infrared", "gruneisen_parameter": -0.7, "slope_cm-1_per_GPa": -0.8, "kinetic_energy_and_motion": "O 72%, Zr 28%"}, {"frequency_cm-1": 282, "symmetry": "B2u", "allowed_in": "infrared", "gruneisen_parameter": 1.76, "slope_cm-1_per_GPa": 2.4, "kinetic_energy_and_motion": "Zr 55%, Sn 43%"}, {"frequency_cm-1": 299, "symmetry": "B3u", "allowed_in": "infrared", "gruneisen_parameter": 1.93, "slope_cm-1_per_GPa": 2.8, "kinetic_energy_and_motion": "Sn 56%, Zr 31%"}, {"frequency_cm-1": 339, "symmetry": "B1u", "allowed_in": "infrared", "gruneisen_parameter": 2.56, "slope_cm-1_per_GPa": 4.2, "kinetic_energy_and_motion": "O 80%; stretches Zr–O"}, {"frequency_cm-1": 385, "symmetry": "B1g", "allowed_in": "Raman", "gruneisen_parameter": 0.28, "slope_cm-1_per_GPa": 0.5, "kinetic_energy_and_motion": "O 100%"}, {"frequency_cm-1": 417, "symmetry": "B3g", "allowed_in": "Raman", "gruneisen_parameter": 1.65, "slope_cm-1_per_GPa": 3.4, "kinetic_energy_and_motion": "O 100%; stretches Sn–O"}, {"frequency_cm-1": 466, "symmetry": "B2g", "allowed_in": "Raman", "gruneisen_parameter": 1.52, "slope_cm-1_per_GPa": 3.5, "kinetic_energy_and_motion": "O 100%; stretches Zr–O"}, {"frequency_cm-1": 486, "symmetry": "B1u", "allowed_in": "infrared", "gruneisen_parameter": 1.65, "slope_cm-1_per_GPa": 3.9, "kinetic_energy_and_motion": "O 91%; stretches Sn–O"}, {"frequency_cm-1": 497, "symmetry": "B2u", "allowed_in": "infrared", "gruneisen_parameter": 2.11, "slope_cm-1_per_GPa": 5.1, "kinetic_energy_and_motion": "O 93%; stretches Sn–O and Zr–O"}, {"frequency_cm-1": 551, "symmetry": "B3u", "allowed_in": "infrared", "gruneisen_parameter": 2.41, "slope_cm-1_per_GPa": 6.5, "kinetic_energy_and_motion": "O 92%; stretches Sn–O and Zr–O"}, {"frequency_cm-1": 602, "symmetry": "Ag", "allowed_in": "Raman", "gruneisen_parameter": 1.9, "slope_cm-1_per_GPa": 5.5, "kinetic_energy_and_motion": "O 100%; stretches Sn–O and Zr–O"}, {"frequency_cm-1": 765, "symmetry": "Ag", "allowed_in": "Raman", "gruneisen_parameter": 1.55, "slope_cm-1_per_GPa": 5.8, "kinetic_energy_and_motion": "O 100%; stretches Sn–O and Zr–O"}], "bulk_modulus_GPa": 206, "percent_change_of_axes_for_1_percent_of_volume": {"a": 0.4, "b": 0.4, "c": 0.19}}, "structure": {"cell": {"a": 6.799, "b": 6.866, "c": 3.218}, "sites": [["Zr", "2a", 0, 0, 0], ["Sn", "2c", 0.5, 0, 0.5], ["O", "4h", 0.1965, 0, 0.5], ["O", "4i", 0, 0.3076, 0]], "relaxed_in": "r²SCAN", "starting_structure": "a calculated one from the Alexandria database"}, "ground_state": {"method": "r²SCAN", "program": "dft", "energy_above_hull_meV_per_atom": 41, "magnetic_order": "none"}, "notes_on_the_results": {"notes": ["A separate calculation of its harmonic spectrum, by frozen waves, found no imaginary mode at its own wavevectors.", "The remaining notes are on the crystal's structure and ground state.", "Learned potentials relaxed some other structures of this formula and put them higher, and DFT didn't calculate them, so one may still be lower."]}, "run_times": {"this_property": ["r²SCAN relaxation in a fixed cell, 6 runs (6 atoms, 512 k-points): from 10 s (1 step) to 14 s (3 steps) on 4 vCPUs (AMD EPYC), summing to 72 s.", "r²SCAN DFPT Γ-point phonons with their ground state, 3 runs (6 atoms, 192 k-points): 8 to 11 s each on 16 vCPUs, summing to 29 s.", "Together these used 13 vCPU-minutes."]}}